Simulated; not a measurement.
{"formula": "Nb5B2S2", "space_group": "Cmce", "property": "relaxed structure and formation energy", "method": {"name": "r²SCAN", "program": "dft", "known_error": "On compounds other than oxides and halides in our tests, it missed measured formation enthalpies by 0.06 eV per atom and volumes by 1.6% on average. Its competing phases and elements may have used any of our builds. Put on one zero, their energies agreed within 0.13 meV per atom in nine of ten, but about one magnetic run in fifty ended in another state."}, "notes": ["A learned potential took the relaxation's first steps, and DFT finished it. No distortion of lower symmetry was looked for, except any that an order of spins or orbitals brings, so the crystal may be unstable against one.", "The hull is built from a list of measured and predicted phases of these elements, in the same method. Most of those were relaxed by a learned potential and then loosely by DFT, which in a few left the potential's cell as it was.", "In our tests the cohesive energies of 22 transition metals missed by 0.4 eV per atom on average, and a compound carries its elements' errors in proportion.", "The states at the Fermi level are averaged over about 0.1 eV.", "A label such as Nb1 counts that element's sites, in the structure's order.", "The formation energy is relative to bcc Nb, α-rhombohedral B and orthorhombic S₈.", "Our list of phases has no other structure of this formula, so none was compared."], "structure": {"cell": {"a": 12.896, "b": 6.25, "c": 6.231}, "sites": [["Nb", "4a", 0, 0, 0], ["Nb", "16g", 0.1235, 0.1719, 0.3272], ["B", "8f", 0, 0.1078, 0.6089], ["S", "8d", 0.2086, 0, 0]], "relaxed_in": "r²SCAN", "before_relaxation": {"source": "a calculated one from the Alexandria database", "space_group": "Cmce", "cell": {"a": 13.022, "b": 6.264, "c": 6.249}, "sites": [["Nb", "4a", 0, 0, 0], ["Nb", "16g", 0.1238, 0.1723, 0.3267], ["B", "8f", 0, 0.1075, 0.6082], ["S", "8d", 0.2097, 0, 0]]}}, "values": {"formation_energy_eV_per_atom": -0.815, "energy_above_hull_meV_per_atom": 98, "cohesive_energy_eV_per_atom": 6.42, "band_gap_eV": 0.0, "states_at_fermi_level_per_eV_per_atom": 0.49, "unenhanced_sommerfeld_coefficient_mJ_per_K2_per_mol_of_atoms": 1.16, "density_g_per_cm3": 7.28, "volume_Å3_per_atom": 13.95, "magnetic_order": "none", "dimensions_of_bonding": 3, "is_polar": false, "nearest_neighbours_Å": {"B–B": 1.91, "Nb–B": 2.4, "Nb–S": 2.55}, "neighbours": {"Nb1": "4 B (2 at 2.53 and 2 at 2.54 Å), 2 S at 2.69 Å and 8 Nb (4 at 2.80 and 4 at 2.81 Å) [NbB₄S₂ octahedron]", "Nb2": "3 B (2 at 2.40 and 1 at 2.51 Å), 3 S (1 at 2.55, 1 at 2.56 and 1 at 2.65 Å) and 9 Nb at 2.80 to 3.40 Å", "B": "1 B at 1.91 Å and 8 Nb at 2.40 to 2.54 Å", "S": "7 Nb at 2.55 to 2.69 Å"}, "lowest_mixture_of_other_formulas": [{"formula": "Nb2BS", "space_group": "P6_3/mmc", "share_of_atoms": 0.696, "formation_energy_eV_per_atom": -1.017, "structure_is_from": "the Materials Project"}, {"formula": "Nb14S5", "space_group": "Pnma", "share_of_atoms": 0.184, "formation_energy_eV_per_atom": -0.649, "structure_is_from": "the Materials Project"}, {"formula": "Nb3B2", "space_group": "P4/mbm", "share_of_atoms": 0.121, "formation_energy_eV_per_atom": -0.713, "structure_is_from": "the Materials Project"}], "energy_above_that_mixture_meV_per_atom": 98}, "notes_on_the_results": {"notes": ["Through its 2 S, Nb1 shares corners with 12 Nb (Nb–S–Nb 65 to 145°). Through its 3 S, Nb2 shares edges with 2 Nb, and corners with 14 Nb (Nb–S–Nb 65 to 148°). That count leaves out B.", "No lower state came from starting with parallel or opposed spins."]}, "run_times": {"relaxation_and_ground_state": ["The learned potential PET-MAD, first guess at the structure, which DFT may not use (18 atoms): 13 s on 4 vCPUs (AMD EPYC).", "r²SCAN single point, 2 runs (18 atoms): 12 s (128 k-points, light settings) and 41 s (36 k-points, spin-polarised) on 4 vCPUs (Intel Xeon).", "r²SCAN single point, 10 runs (18 atoms): from 6 s (360 k-points) to 35 s (128 k-points, spin-polarised, light settings) on 16 vCPUs, summing to 1.9 min.", "r²SCAN relaxation, 2 runs (18 atoms): 11 s (144 k-points, 6 steps) and 14 s (360 k-points, 4 steps) on 16 vCPUs (AMD EPYC).", "r²SCAN single point with band energies (18 atoms, 200 k-points, bands at 172 k-points): 13 s on 16 vCPUs (AMD EPYC).", "Together these used 45 vCPU-minutes."]}}